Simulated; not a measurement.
{"formula": "Cu3AsO4", "space_group": "P-43m", "property": "lattice thermal conductivity", "of": {"temperature_K": 300}, "method": {"name": "harmonic phonons by finite displacements in r²SCAN", "program": "Our DFT code for the forces and phonopy 4.13 for the interpolation, with our own scripts for the force constants and sums", "known_error": "In our tests of r²SCAN, 11 of 136 crystals with a measured structure had an imaginary mode, and in 7 crystals whose lowest mode was at 20i to 73i cm⁻¹, VASP's lay within 9 cm⁻¹ of it."}, "notes": ["The electrons are smeared by 0.15 eV, which weakens any anomaly that comes from the Fermi surface.", "In a metal an imaginary mode can depend on the functional: in our test on a compound without moments, one of about 70i cm⁻¹ in r²SCAN was a real 75 in PBEsol.", "The k-points can move a metal's low modes far: in our tests a denser mesh raised one by half in one metal, and made a large imaginary one real in another.", "The remaining notes are on the crystal's structure and ground state.", "r²SCAN binds monovalent Cu in oxides too weakly against divalent Cu and the metal, by about 0.1 eV for each Cu atom in our test against measurement. So it makes Cu₂O unstable against CuO and Cu, though the real one is stable.", "r²SCAN puts Cu's and Ag's filled d levels too high, so such a compound's gap is typically 0.8 to 1.5 eV too narrow, and can close."], "caution": "Some of these results are doubtful; see the notes after them.", "values": {"conductivity_W_per_m_K": null}, "structure": {"cell": {"a": 4.577}, "sites": [["Cu", "3c", 0, 0.5, 0.5], ["As", "1a", 0, 0, 0], ["O", "4e", 0.2167, 0.2167, 0.2167]], "relaxed_in": "r²SCAN", "starting_structure": "a calculated one from the Open Quantum Materials Database"}, "ground_state": {"method": "r²SCAN", "program": "our DFT code", "energy_above_hull_meV_per_atom": 161, "magnetic_order": "none"}, "notes_on_the_results": {"notes": ["No conductivity was calculated, since the Boltzmann equation needs every phonon to be real.", "The imaginary modes weren't calculated again with more k-points, although too few can make one where the bands are steep.", "There are imaginary modes at 5 of the 5 wavevectors that were calculated. The lowest calculated mode is 122i cm⁻¹ at M. It has 82% of its kinetic energy on Cu and 18% on O. Cu moves furthest. So the crystal, as calculated, would distort at 0 K, unless zero-point motion prevents it. Heat can make such a structure stable, which harmonic phonons can't show."]}, "run_times": {"this_property": ["Our DFT code, r²SCAN single point (8 atoms, 1,024 k-points): 13 s on 4 vCPUs (AMD EPYC).", "Our DFT code, r²SCAN single point, 20 runs: from 15 s (8 atoms, 1,024 k-points) to 2.1 min (32 atoms, 256 k-points) on 16 vCPUs (AMD EPYC), summing to 21 min.", "phonopy, phonon spectrum and thermal properties from given force constants (8 atoms): 1 s on 4 vCPUs (AMD EPYC).", "phonopy, phonon density of states from given force constants (8 atoms): 1 s on 4 vCPUs (AMD EPYC).", "Together these used 5.6 vCPU-hours."]}}